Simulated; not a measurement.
{"series": "Permittivity and gap: perovskite BaTiO₃ with n times 1 La for Ba and 1 Al for Ti, with its cations in a quasi-random order, stress-free", "what_changes": "the share", "about": "These values are gathered from the members' own records, and the series may have further members that aren't given here. A pair of members is compared in the methods that have both. The methods disagree on it if two put it in opposite orders, each by more than any stated margin, and it's otherwise too close to tell if one is within that margin. Signs are counted likewise. A percentage is null where the mean size is within the margin. Agreement between methods doesn't show that they're right.", "quantities": [{"quantity": "1000 over the mean static permittivity", "methods_and_checks": [{"for": ["n = 0"], "about": "DFT in VASP at 0 K, in small ordered cells, from structures that the learned potential PET-MAD proposed. Each functional has its own relaxations. A ferroelectric cell's permittivity is that of one frozen domain. So a dopant or strain that makes it more polar can lower it here, and yet raise it at room temperature, by bringing the Curie point nearer. No such permittivity has a check against measurements. Of the checks against measurements that bear on such cells, r²SCAN+rVV10 passed 2 and missed 2, as the members' records say."}, {"for": ["n = 1 in 8 formula units, Ba₇LaTi₇AlO₂₄", "n = 3 in 8 formula units, Ba₅La₃Ti₅Al₃O₂₄", "n = 4 in 8 formula units, Ba₄La₄Ti₄Al₄O₂₄"], "about": "DFT in VASP at 0 K, in small ordered cells, from structures that the learned potential PET-MAD proposed. Each functional has its own relaxations. A ferroelectric cell's permittivity is that of one frozen domain. So a dopant or strain that makes it more polar can lower it here, and yet raise it at room temperature, by bringing the Curie point nearer. No such permittivity has a check against measurements. Of the checks against measurements that bear on such cells, r²SCAN+rVV10 passed 2 and missed 3, as the members' records say. It missed the check of changes with doping and alloying. A doped cell is one arrangement in one shape of cell, either of which can decide the sign of a change."}, {"for": ["n = 6 in 8 formula units, Ba₂La₆Ti₂Al₆O₂₄"], "about": "DFT in VASP at 0 K, in small ordered cells, from structures that the learned potential PET-MAD proposed. Each functional has its own relaxations. A ferroelectric cell's permittivity is that of one frozen domain. So a dopant or strain that makes it more polar can lower it here, and yet raise it at room temperature, by bringing the Curie point nearer. No such permittivity has a check against measurements. Of the checks against measurements that bear on such cells, r²SCAN+rVV10 passed 2 and missed 1, as the members' records say. It missed the check of changes with doping and alloying. A doped cell is one arrangement in one shape of cell, either of which can decide the sign of a change."}], "members": [{"member": "n = 0", "note": "By formal charges, its ions' shifts give a polarisation in µC/cm² of 23.4 in r²SCAN+rVV10, 22.7 in PBEsol and 17.7 in the LDA. Its own record lists a doubt.", "r²SCAN+rVV10": 20.5, "PBEsol": 17.9, "LDA": 11.2}, {"member": "n = 1 in 8 formula units, Ba₇LaTi₇AlO₂₄", "note": "By formal charges, its ions' shifts give a polarisation in µC/cm² of 14.2 in r²SCAN+rVV10, 14.1 in PBEsol and 8.3 in the LDA. Its own record lists a doubt.", "r²SCAN+rVV10": 10.8, "PBEsol": 9.7, "LDA": 5.1}, {"member": "n = 3 in 8 formula units, Ba₅La₃Ti₅Al₃O₂₄", "note": "As the cell repeats, its added La and Al atoms form endless sheets of sites under 4 Å apart. By formal charges, its ions' shifts give a polarisation in µC/cm² of 2.8 in r²SCAN+rVV10, 3.2 in PBEsol and 2.2 in the LDA. Its own record lists a doubt.", "r²SCAN+rVV10": 5.1, "PBEsol": 3.7, "LDA": 9.1}, {"member": "n = 4 in 8 formula units, Ba₄La₄Ti₄Al₄O₂₄", "note": "As the cell repeats, its added La and Al atoms form an endless network of sites under 4 Å apart. By formal charges, its ions' shifts give a polarisation in µC/cm² of 1.5 in r²SCAN+rVV10, 0.8 in PBEsol and 1 in the LDA. Its own record lists a doubt.", "r²SCAN+rVV10": 15.9, "PBEsol": 12.3, "LDA": 16.1}, {"member": "n = 6 in 8 formula units, Ba₂La₆Ti₂Al₆O₂₄", "note": "As the cell repeats, its remaining Ba and Ti atoms form endless rows of sites under 4 Å apart.", "r²SCAN+rVV10": 29.2, "PBEsol": 27.3, "LDA": 30.4}], "agreement": {"margin": 0.4, "all methods": {"on_each_member's_sign": {"agree": 5, "disagree": 0}, "on_each_pair's_order": {"agree": 8, "disagree": 2}}, "PBEsol against r²SCAN+rVV10": {"on_each_member's_sign": {"agree": 5, "disagree": 0}, "on_each_pair's_order": {"agree": 10, "disagree": 0}, "mean_difference": -2.12, "mean_absolute_difference_as_percent_of_the_mean_size": 13.0, "mean_absolute_difference_in_changes_between_members_as_percent_of_their_mean_size": 10.7}, "LDA against r²SCAN+rVV10": {"on_each_member's_sign": {"agree": 5, "disagree": 0}, "on_each_pair's_order": {"agree": 8, "disagree": 2}, "mean_difference": -1.92, "mean_absolute_difference_as_percent_of_the_mean_size": 25.0, "mean_absolute_difference_in_changes_between_members_as_percent_of_their_mean_size": 57.9}}}, {"quantity": "the permittivity between fields of ±1 MV/cm along the most polarisable axis", "methods_and_checks": [{"for": ["n = 0"], "about": "DFT in VASP at 0 K, in small ordered cells, from structures that the learned potential PET-MAD proposed. Each functional has its own relaxations. Of the checks against measurements that bear on such cells, r²SCAN+rVV10 passed none and missed 1, as the members' records say."}, {"for": ["n = 1 in 8 formula units, Ba₇LaTi₇AlO₂₄", "n = 3 in 8 formula units, Ba₅La₃Ti₅Al₃O₂₄", "n = 4 in 8 formula units, Ba₄La₄Ti₄Al₄O₂₄"], "about": "DFT in VASP at 0 K, in small ordered cells, from structures that the learned potential PET-MAD proposed. Each functional has its own relaxations. Of the checks against measurements that bear on such cells, r²SCAN+rVV10 passed none and missed 1, as the members' records say. A doped cell is one arrangement in one shape of cell, either of which can decide the sign of a change."}, {"for": ["n = 6 in 8 formula units, Ba₂La₆Ti₂Al₆O₂₄"], "about": "DFT in VASP at 0 K, in small ordered cells, from structures that the learned potential PET-MAD proposed. Each functional has its own relaxations. For such cells it has no check against measurements. A doped cell is one arrangement in one shape of cell, either of which can decide the sign of a change."}], "members": [{"member": "n = 0", "note": "The field switches it in the LDA. Its own record lists a doubt.", "r²SCAN+rVV10": 53.4, "PBEsol": 66.4, "LDA": 259.0}, {"member": "n = 1 in 8 formula units, Ba₇LaTi₇AlO₂₄", "note": "The field switches it in every functional. Its own record lists a doubt.", "r²SCAN+rVV10": 217.0, "PBEsol": 219.0, "LDA": 186.0}, {"member": "n = 3 in 8 formula units, Ba₅La₃Ti₅Al₃O₂₄", "note": "As the cell repeats, its added La and Al atoms form endless sheets of sites under 4 Å apart. Its own record lists a doubt.", "r²SCAN+rVV10": 122.0, "PBEsol": 139.0, "LDA": 105.0}, {"member": "n = 4 in 8 formula units, Ba₄La₄Ti₄Al₄O₂₄", "note": "As the cell repeats, its added La and Al atoms form an endless network of sites under 4 Å apart. Its own record lists a doubt.", "r²SCAN+rVV10": 75.3, "PBEsol": 105.0, "LDA": 76.9}, {"member": "n = 6 in 8 formula units, Ba₂La₆Ti₂Al₆O₂₄", "note": "As the cell repeats, its remaining Ba and Ti atoms form endless rows of sites under 4 Å apart.", "r²SCAN+rVV10": 39.0, "PBEsol": 42.7, "LDA": 37.6}], "agreement": {"margin": 5.6, "all methods": {"on_each_member's_sign": {"agree": 5, "disagree": 0}, "on_each_pair's_order": {"agree": 7, "disagree": 3}}, "PBEsol against r²SCAN+rVV10": {"on_each_member's_sign": {"agree": 5, "disagree": 0}, "on_each_pair's_order": {"agree": 10, "disagree": 0}, "mean_difference": 13.1, "mean_absolute_difference_as_percent_of_the_mean_size": 12.9, "mean_absolute_difference_in_changes_between_members_as_percent_of_their_mean_size": 16.2}, "LDA against r²SCAN+rVV10": {"on_each_member's_sign": {"agree": 5, "disagree": 0}, "on_each_pair's_order": {"agree": 7, "disagree": 3}, "mean_difference": 31.6, "mean_absolute_difference_as_percent_of_the_mean_size": 50.6, "mean_absolute_difference_in_changes_between_members_as_percent_of_their_mean_size": 115.8}}}, {"quantity": "the gap, in eV", "methods_and_checks": [{"for": ["n = 0"], "about": "DFT in VASP at 0 K, in small ordered cells, from structures that the learned potential PET-MAD proposed. Each functional has its own relaxations, but for the hybrids and any G₀W₀, which are on the r²SCAN+rVV10 structures. Of the checks against measurements that bear on such cells, HSE06 passed 1 and missed none, as the members' records say."}, {"for": ["n = 1 in 8 formula units, Ba₇LaTi₇AlO₂₄", "n = 3 in 8 formula units, Ba₅La₃Ti₅Al₃O₂₄", "n = 4 in 8 formula units, Ba₄La₄Ti₄Al₄O₂₄", "n = 6 in 8 formula units, Ba₂La₆Ti₂Al₆O₂₄"], "about": "DFT in VASP at 0 K, in small ordered cells, from structures that the learned potential PET-MAD proposed. Each functional has its own relaxations, but for the hybrids and any G₀W₀, which are on the r²SCAN+rVV10 structures. Of the checks against measurements that bear on such cells, HSE06 passed 1 and missed none, as the members' records say. A doped cell is one arrangement in one shape of cell, either of which can decide the sign of a change."}], "members": [{"member": "n = 0", "note": "Its own record lists a doubt.", "r²SCAN+rVV10": 2.75, "PBEsol": 2.32, "LDA": 2.13, "HSE06": 3.87, "dielectric-dependent hybrid": 3.88, "G₀W₀": 4.3}, {"member": "n = 1 in 8 formula units, Ba₇LaTi₇AlO₂₄", "note": "Its own record lists a doubt.", "r²SCAN+rVV10": 2.49, "PBEsol": 2.12, "LDA": 1.94, "HSE06": 3.6, "dielectric-dependent hybrid": 3.59}, {"member": "n = 3 in 8 formula units, Ba₅La₃Ti₅Al₃O₂₄", "note": "As the cell repeats, its added La and Al atoms form endless sheets of sites under 4 Å apart. Its own record lists a doubt.", "r²SCAN+rVV10": 2.1, "PBEsol": 1.76, "LDA": 1.73, "HSE06": 3.21, "dielectric-dependent hybrid": 3.26}, {"member": "n = 4 in 8 formula units, Ba₄La₄Ti₄Al₄O₂₄", "note": "As the cell repeats, its added La and Al atoms form an endless network of sites under 4 Å apart. Its own record lists a doubt.", "r²SCAN+rVV10": 2.58, "PBEsol": 2.24, "LDA": 2.23, "HSE06": 3.72, "dielectric-dependent hybrid": 3.83}, {"member": "n = 6 in 8 formula units, Ba₂La₆Ti₂Al₆O₂₄", "note": "As the cell repeats, its remaining Ba and Ti atoms form endless rows of sites under 4 Å apart.", "r²SCAN+rVV10": 2.99, "PBEsol": 2.67, "LDA": 2.67, "HSE06": 4.18, "dielectric-dependent hybrid": 4.41}], "agreement": {"margin": 0.02, "all methods": {"on_each_member's_sign": {"agree": 5, "disagree": 0}, "on_each_pair's_order": {"agree": 9, "disagree": 1}}, "PBEsol against r²SCAN+rVV10": {"on_each_member's_sign": {"agree": 5, "disagree": 0}, "on_each_pair's_order": {"agree": 10, "disagree": 0}, "mean_difference": -0.36, "mean_absolute_difference_as_percent_of_the_mean_size": 13.9, "mean_absolute_difference_in_changes_between_members_as_percent_of_their_mean_size": 12.3}, "LDA against r²SCAN+rVV10": {"on_each_member's_sign": {"agree": 5, "disagree": 0}, "on_each_pair's_order": {"agree": 9, "disagree": 1}, "mean_difference": -0.442, "mean_absolute_difference_as_percent_of_the_mean_size": 17.1, "mean_absolute_difference_in_changes_between_members_as_percent_of_their_mean_size": 39.2}, "HSE06 against r²SCAN+rVV10": {"on_each_member's_sign": {"agree": 5, "disagree": 0}, "on_each_pair's_order": {"agree": 10, "disagree": 0}, "mean_difference": 1.13, "mean_absolute_difference_as_percent_of_the_mean_size": 43.9, "mean_absolute_difference_in_changes_between_members_as_percent_of_their_mean_size": 9.3}, "dielectric-dependent hybrid against r²SCAN+rVV10": {"on_each_member's_sign": {"agree": 5, "disagree": 0}, "on_each_pair's_order": {"agree": 10, "disagree": 0}, "mean_difference": 1.21, "mean_absolute_difference_as_percent_of_the_mean_size": 46.9, "mean_absolute_difference_in_changes_between_members_as_percent_of_their_mean_size": 37.3}}}]}